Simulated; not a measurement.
{"formula": "In3Ga5O12", "space_group": "Ia-3d", "property": "vacancy", "of": {"defect": "Ga vacancy", "site": ["Ga", "24d", 0.375, 0, 0.25], "charge": 0}, "method": {"name": "r²SCAN supercell, relaxed in a fixed cell", "program": "dft", "known_error": "In 25 pure metals the vacancy's energy was 0.3 eV from the measured one on average and up to 1.1 eV off, and five vacancies other than O's in compounds with a gap were 0.2 to 1.1 eV too low; no alloy or metallic compound was checked, and of magnetic compounds only two oxides, whose O vacancies were 0.3 and 0.9 eV too high."}, "notes": ["It is in a supercell of 80 atoms that repeats every 10.5 Å.", "In the compound the chemical potential of Ga is at most its element's, and wherever it is lower, the vacancy costs less by as much.", "Only the neutral defect was calculated, though in a crystal with a gap a charged one may cost less.", "An element's sites are numbered in the order in which the structure lists them.", "The remaining notes are on the crystal's structure and ground state.", "The gap of an oxide of Zn, Cd, In or tetravalent Sn in r²SCAN is often half the real one."], "values": {"formation_energy_with_its_atom_put_in_its_element_eV": 8.1, "the_same_with_no_atom_moved_eV": 9.76, "element_as": "α-Ga (space group Cmce)", "change_of_net_moment_muB": 1.0}, "structure": {"cell": {"a": 12.109}, "sites": [["In", "24c", 0.125, 0, 0.25], ["Ga", "16a", 0, 0, 0], ["Ga", "24d", 0.375, 0, 0.25], ["O", "96h", 0.0251, 0.0562, 0.6514]], "relaxed_in": "r²SCAN", "starting_structure": "a calculated one from the Alexandria database"}, "ground_state": {"method": "r²SCAN", "program": "dft", "energy_above_hull_meV_per_atom": 44, "magnetic_order": "none"}, "notes_on_the_results": {"notes": ["Of the sites that DFT relaxed, the cheapest is Ga2.", "Relaxing moves the nearest atoms: 4 O by between 0.73 Å inwards and 0.29 Å outwards. That counts only the distance from the site, and the whole move is up to 1.39 Å. The distances that shorten by 0.4 Å or more, to under 3.6 Å, are 1 O–O from 2.75 to 1.31 Å, 1 Ga–O from 3.39 to 2.96 Å, 1 Ga–O from 4.29 to 3.07 Å, 1 In–O from 3.95 to 3.43 Å, 1 In–O from 4.45 to 3.55 Å, 1 In–O from 4.60 to 3.58 Å and 7 more, which may include new bonds.", "The crystal's gap in r²SCAN is 2.40 eV, and the vacancy leaves 6.0 electrons in it, about 0.7 eV above the valence band (from 0.5 to 1.1 eV in this cell). Further filled levels lie up to about 0.3 eV above the valence band.", "A learned potential (PET-OMat) gave DFT its first guess. It also pushed the atoms around this vacancy to look for other minima, and the lowest that it reached in that way led DFT to the form that counts. Such a search can miss a still lower one. Three further starting structures for DFT, on one of the sites, had a new bond between two of the vacancy's anions, or one anion moved into the empty site. Those gave no clearly lower form. Also relaxed: Ga2 from a starting structure with bonded anions, 0.23 eV higher (its largest move is O's 1.04 Å, its shortest new contact is O–O at 1.32 Å and its highest filled level lies about 1.2 eV above the valence band); Ga2 from a starting structure with bonded anions, 0.40 eV higher (its largest move is O's 0.74 Å, its shortest new contact is O–O at 1.35 Å and its highest filled level lies about 1.4 eV above the valence band); Ga2 from its first guess, 1.41 eV higher (its largest move is In's 0.11 Å and its highest filled level lies about 0.4 eV above the valence band). A further site was relaxed only with that potential, which puts Ga1 higher, though it can misrank them."]}, "run_times": {"this_property": ["The learned potential PET-OMat, relaxations of a supercell with a vacancy (79 atoms, 2 defect positions): 1.7 min on 16 vCPUs (AMD EPYC).", "r²SCAN relaxation in a fixed cell, 11 runs (2×2×2 k-mesh): from 18 s (79 atoms, 6 steps) to 95 s (79 atoms, 18 steps) on 16 vCPUs (AMD EPYC), summing to 9.2 min.", "r²SCAN single point, 13 runs (79 atoms, spin-polarised): from 19 s (2×2×2 k-mesh) to 1.8 min (3×3×3 k-mesh) on 16 vCPUs (AMD EPYC), summing to 7.9 min.", "r²SCAN single point, 2 runs (80 atoms): 16 s (2×2×2 k-mesh) and 33 s (3×3×3 k-mesh) on 4 vCPUs.", "Together these used 5.0 vCPU-hours.", "Its runs, timed or not, include those on the perfect crystal, but not any shared ones behind its element's energy."]}}